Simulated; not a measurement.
{"material": "amorphous Mg₇₀Ga₂₀Zn₁₀", "nominal_atomic_percent": {"Ga": 20.0, "Mg": 70.0, "Zn": 10.0}, "how_its_cells_were_made": "The learned potential PET-MAD-S 1.6 cooled 6 melts of about 100 atoms (starting temperature 1000 to 1300 K) at 11 to 14 K/ps, with its pressure corrected to DFT's, to 45% of their starting temperature, and then to 300 K in a few ps. VASP, in r²SCAN at one k-point, without spin, then relaxed each glass's atoms and volume at 0 K. So fast a quench leaves more disorder than a real glass has, and the composition may really crystallise or unmix.", "cell": "Number 3 of 6. One cell's values scatter about the glass's.", "atoms_in_the_cell": {"Ga": 20, "Mg": 70, "Zn": 10}, "structure": {"method": "A learned potential's quench, relaxed in r²SCAN by VASP.", "cubic_cell_side_angstrom": 12.693, "positions_angstrom": {"Ga": [[1.56, 2.65, 10.71], [10.87, 11.58, 4.16], [4.06, 10.01, 8.48], [0.82, 1.84, 1.61], [3.87, 4.46, 6.38], [7.2, 4.31, 1.3], [9.36, 0.06, 0.71], [1.65, 7.97, 5.1], [9.55, 10.65, 7.34], [5.65, 0.83, 4.12], [2.15, 11.22, 1.67], [2.05, 0.07, 7.15], [0.27, 3.65, 8.76], [2.86, 7.38, 12.43], [12.07, 4.07, 11.24], [7.0, 5.74, 3.7], [4.86, 0.02, 12.27], [5.76, 10.39, 10.84], [4.83, 3.48, 0.86], [10.88, 7.02, 1.31]], "Mg": [[12.17, 4.36, 1.41], [6.32, 1.73, 8.85], [5.19, 11.21, 1.88], [10.46, 8.68, 11.74], [8.44, 4.89, 8.7], [8.36, 9.99, 9.79], [9.14, 7.36, 4.51], [5.05, 3.63, 3.58], [0.47, 8.81, 1.2], [2.23, 4.13, 0.25], [7.65, 12.66, 6.23], [1.13, 5.12, 6.4], [9.77, 5.5, 11.75], [6.83, 9.63, 7.04], [12.32, 6.74, 3.7], [4.35, 9.1, 5.51], [3.25, 7.12, 7.43], [10.34, 11.9, 10.92], [10.81, 1.68, 2.6], [8.81, 4.69, 5.73], [8.07, 7.15, 1.09], [9.96, 2.4, 9.9], [7.48, 0.29, 11.19], [0.59, 10.16, 3.81], [4.87, 6.17, 1.85], [3.9, 12.63, 9.65], [5.53, 8.51, 0.16], [3.2, 10.22, 11.92], [3.25, 1.92, 5.32], [6.28, 6.56, 6.41], [11.65, 9.61, 8.9], [6.55, 8.66, 3.29], [10.28, 1.33, 5.57], [8.26, 12.11, 3.14], [7.19, 3.62, 11.19], [7.96, 10.36, 0.29], [3.68, 6.31, 4.44], [9.31, 2.78, 0.31], [9.56, 4.9, 2.62], [3.27, 11.62, 4.25], [11.87, 1.46, 12.22], [11.62, 6.15, 9.16], [3.29, 8.77, 2.52], [1.74, 9.99, 6.86], [3.51, 1.25, 2.08], [1.78, 3.86, 3.44], [11.59, 3.9, 4.58], [2.28, 5.37, 9.88], [0.59, 0.58, 4.06], [0.35, 2.15, 6.54], [0.18, 6.55, 12.03], [0.21, 10.68, 11.53], [5.29, 4.87, 8.83], [2.01, 0.35, 12.18], [10.18, 9.45, 2.49], [7.45, 7.09, 10.57], [12.07, 11.86, 6.73], [4.78, 12.24, 6.76], [8.04, 2.48, 3.76], [11.33, 9.04, 5.76], [9.15, 7.75, 7.72], [4.59, 7.86, 10.01], [6.18, 3.04, 6.25], [0.11, 0.65, 9.39], [12.02, 11.82, 1.47], [6.63, 1.35, 1.26], [4.3, 2.56, 11.06], [4.95, 5.55, 11.73], [2.99, 2.63, 8.24], [1.55, 8.33, 9.83]], "Zn": [[0.43, 7.57, 7.42], [1.93, 6.27, 2.02], [6.42, 11.73, 8.78], [6.15, 11.0, 4.64], [10.83, 3.78, 7.41], [8.89, 0.08, 8.68], [8.68, 10.1, 4.94], [11.13, 6.25, 6.31], [8.58, 2.41, 7.41], [1.7, 11.06, 9.36]]}}, "density": {"method": "The volume that VASP's r²SCAN gave after the learned potential's quench.", "known_error": "Against 31 measured amorphous metals it was 3% high on average, and its root-mean-square error in a change was 9%.", "g_per_cm3": 3.04}, "resistivity": {"method": "Calculated by the Kubo–Greenwood formula, in r²SCAN without spin, by our plane-wave PAW DFT code, at 500 eV on a shifted 3×3×3 mesh. The formula's delta function is broadened to a half-width of 0.1 eV at 1/e of its height. The conductivity is averaged over the axes. The structure is VASP's relaxed one, with no thermal motion, so the temperature enters only by the Fermi function. Spin–orbit coupling, localisation beyond the cell, and a real sample's impurities, voids and surfaces are left out.", "known_error": "It narrowly missed our bar on 93 measured amorphous metals with under 40% of Mn, Fe and Co. It was about 10% low on average, and the root-mean-square error of the logarithm was 26% (32% among films), against 53% for one constant. By a split made afterwards, the 71 that are based on transition metals give 21% against 28%, with 83% of clearly different pairs in the right order, where our bar is 85%. All ten that measure over 300 µΩ cm came out at 0.4 to 0.7 of that. Only one of the 93 held nitrogen, and none was a boride or phosphide of an early transition metal.", "cautions": ["Some of these results are doubtful; see the notes after them."], "at_300_k_microohm_cm": 74.7, "at_other_broadenings_microohm_cm": {"0.05 eV": 95.2, "0.2 eV": 69.0, "0.4 eV": 70.6}, "notes_on_the_results": {"cautions": ["In this cell, the program found no broadening at which the conductivity is level at 300 K.", "Halving or doubling the broadening changes it by over a fifth, so it isn't converged.", "Among the 16 checked alloys that were calculated at under 100 µΩ cm, one constant did nearly as well as this method (27% against 24%), and so good a conductor can need a larger cell."]}}, "density_of_states": {"method": "Our sums over the same levels, in r²SCAN without spin, by our plane-wave PAW DFT code, each broadened by exp(−x²/s²) with s = 0.15 eV, and counting both spins.", "known_error": "It wasn't checked against measurements. A measured Sommerfeld coefficient is larger than the bare one, by the electrons' coupling to vibrations and spins.", "at_the_fermi_level_per_ev_and_atom": 0.33}, "run_times": ["r²SCAN ground state and Kubo–Greenwood sums in our DFT code (100 atoms): 183 s on 16 vCPUs (AMD EPYC)."]}